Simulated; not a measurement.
{"material": "amorphous Ge₀.₈Mg₀.₂O₁.₈ on GaN", "family": "amorphous insulators on GaN and silicon carbide", "design": {"channel": "GaN", "host": "Ge", "guest": "Mg", "share": 0.2, "nitrogen": 0}, "what": "one periodic stack of amorphous Ge₀.₈Mg₀.₂O₁.₈ and GaN(0001), with two interfaces", "formula": "Ga120Mg9Ge36H18N120O90", "method": "Quenched from the melt with the learned potential PET-MAD, and partly relaxed in r²SCAN with the channel's inner planes held. The barriers use this stack's line-up, HSE06 edges for the channel, and dielectric-dependent PBE0 edges for the vibrating glass. The channel is two mirrored halves, whose backs are capped with hydrogen and face each other across a gap.", "check_against_measurements": {"summary": "Barriers for holes were compared with 18 photoemission values from three groups, mostly of simple oxides on GaN. A change of insulator within one group's values was 0.63 eV off, against 1.03 eV for predicting no change, but among the metal oxides alone it was hardly better than predicting no change. Barriers for electrons failed the same check (1.6 eV off, no better than no change), and oxynitrides, the interface's own dipole and the other properties are unchecked.", "properties": {"barrier for holes": {"bar": "missed, with an error in a change of 0.63 eV, where 0.5 was allowed and predicting no change gives 1.03", "least_change_taken_as_resolved": "0.65 eV"}}, "failed": {"barrier for electrons": "an error in a change of 1.63 eV, against a bar of 0.50 and 1.60 for predicting no change"}}, "known_limit": "Against 12 measured cases on GaN and SiC, ten of this method's conduction edges were within about 0.8 eV, as often high as low. MgO's was about 3 eV too low, and that of an oxide of Al and Ti 1.5 eV too high. So a change in the barrier for electrons between insulators was no better than predicting none.", "caveats": ["By our own rule, a cell is partly crystallised if its cations' strongest Bragg peak is over half a perfect crystal's. Glassy ones have 0.15 to 0.4 of it, and some lie between.", "The hybrid's gaps of these glasses can miss those of real films by about 2 eV either way. Silica's is 9.9 eV against a measured 8.9 (Afanas'ev and Stesmans, 2000), and MgO's barriers on GaN are 2.3 eV for holes and 0.1 for electrons, against a measured 1.2 and 2.8 (Supardan and colleagues, 2019)."], "quench_ps": 14.1, "partly_crystallised": false, "strongest_bragg_peak_of_the_cations": 0.228, "barriers_ev": {"electrons": 0.793, "holes": 2.139}, "r2scan_gap_at_one_k_point_ev": 2.396, "largest_force_left_ev_angstrom": 0.122, "structure_from_learned_potential": {"lattice_angstrom": [[9.567, 5.524, 0.0], [-9.567, 5.524, 0.0], [0.0, 0.0, 48.711]], "sites_fractional": [["Ga", 0.9975, 0.5002, 0.5763], ["Ga", 0.1655, 0.8313, 0.5751], ["Ga", 0.997, 0.9976, 0.5732], ["Ga", 0.1697, 0.3346, 0.5757], ["Ga", 0.3327, 0.6675, 0.5762], ["Ga", 0.332, 0.163, 0.575], ["Ga", 0.5033, 0.4973, 0.578], ["Ga", 0.6594, 0.8266, 0.577], ["Ga", 0.4991, 0.9955, 0.574], ["Ga", 0.6596, 0.3231, 0.5771], ["Ga", 0.8311, 0.6643, 0.5771], ["Ga", 0.8354, 0.1664, 0.5744], ["N", 0.1637, 0.6642, 0.563], ["N", 0.3321, 0.9962, 0.5619], ["N", 0.1654, 0.1653, 0.562], ["N", 0.3371, 0.5002, 0.5639], ["N", 0.4985, 0.8298, 0.5616], ["N", 0.4982, 0.3289, 0.5631], ["N", 0.6664, 0.6638, 0.5632], ["N", 0.8285, 0.9951, 0.5632], ["N", 0.6681, 0.1634, 0.5621], ["N", 0.8266, 0.494, 0.5638], ["N", 0.9971, 0.831, 0.5623], ["N", 0.0024, 0.3362, 0.5627], ["Ga", 0.1665, 0.6662, 0.5229], ["Ga", 0.3331, 0.9994, 0.5223], ["Ga", 0.167, 0.167, 0.5223], ["Ga", 0.3347, 0.5004, 0.5234], ["Ga", 0.5, 0.8326, 0.5224], ["Ga", 0.5003, 0.3333, 0.5231], ["Ga", 0.6667, 0.6661, 0.5234], ["Ga", 0.8317, 0.9986, 0.5227], ["Ga", 0.6668, 0.1668, 0.5224], ["Ga", 0.832, 0.4991, 0.5235], ["Ga", 0.9992, 0.8323, 0.5225], ["Ga", 0.0008, 0.3344, 0.5227], ["N", 0.0, 0.5, 0.5095], ["N", 0.1667, 0.8333, 0.5095], ["N", 0.0, 0.0, 0.5095], ["N", 0.1667, 0.3333, 0.5095], ["N", 0.3333, 0.6667, 0.5095], ["N", 0.3333, 0.1667, 0.5095], ["N", 0.5, 0.5, 0.5095], ["N", 0.6667, 0.8333, 0.5095], ["N", 0.5, 0.0, 0.5095], ["N", 0.6667, 0.3333, 0.5095], ["N", 0.8333, 0.6667, 0.5095], ["N", 0.8333, 0.1667, 0.5095], ["Ga", 0.0, 0.5, 0.4694], ["Ga", 0.1667, 0.8333, 0.4694], ["Ga", 0.0, 0.0, 0.4694], ["Ga", 0.1667, 0.3333, 0.4694], ["Ga", 0.3333, 0.6667, 0.4694], ["Ga", 0.3333, 0.1667, 0.4694], ["Ga", 0.5, 0.5, 0.4694], ["Ga", 0.6667, 0.8333, 0.4694], ["Ga", 0.5, 0.0, 0.4694], ["Ga", 0.6667, 0.3333, 0.4694], ["Ga", 0.8333, 0.6667, 0.4694], ["Ga", 0.8333, 0.1667, 0.4694], ["N", 0.1667, 0.6667, 0.4562], ["N", 0.3333, 1.0, 0.4562], ["N", 0.1667, 0.1667, 0.4562], ["N", 0.3333, 0.5, 0.4562], ["N", 0.5, 0.8333, 0.4562], ["N", 0.5, 0.3333, 0.4562], ["N", 0.6667, 0.6667, 0.4562], ["N", 0.8333, 1.0, 0.4562], ["N", 0.6667, 0.1667, 0.4562], ["N", 0.8333, 0.5, 0.4562], ["N", 0.0, 0.8333, 0.4562], ["N", 1.0, 0.3333, 0.4562], ["Ga", 0.1667, 0.6667, 0.416], ["Ga", 0.3333, 1.0, 0.416], ["Ga", 0.1667, 0.1667, 0.416], ["Ga", 0.3333, 0.5, 0.416], ["Ga", 0.5, 0.8333, 0.416], ["Ga", 0.5, 0.3333, 0.416], ["Ga", 0.6667, 0.6667, 0.416], ["Ga", 0.8333, 1.0, 0.416], ["Ga", 0.6667, 0.1667, 0.416], ["Ga", 0.8333, 0.5, 0.416], ["Ga", 0.0, 0.8333, 0.416], ["Ga", 1.0, 0.3333, 0.416], ["N", 0.0, 0.5, 0.4029], ["N", 0.1667, 0.8333, 0.4029], ["N", 0.0, 0.0, 0.4029], ["N", 0.1667, 0.3333, 0.4029], ["N", 0.3333, 0.6667, 0.4029], ["N", 0.3333, 0.1667, 0.4029], ["N", 0.5, 0.5, 0.4029], ["N", 0.6667, 0.8333, 0.4029], ["N", 0.5, 0.0, 0.4029], ["N", 0.6667, 0.3333, 0.4029], ["N", 0.8333, 0.6667, 0.4029], ["N", 0.8333, 0.1667, 0.4029], ["Ga", 0.0, 0.5, 0.3627], ["Ga", 0.1667, 0.8333, 0.3627], ["Ga", 0.0, 0.0, 0.3627], ["Ga", 0.1667, 0.3333, 0.3627], ["Ga", 0.3333, 0.6667, 0.3627], ["Ga", 0.3333, 0.1667, 0.3627], ["Ga", 0.5, 0.5, 0.3627], ["Ga", 0.6667, 0.8333, 0.3627], ["Ga", 0.5, 0.0, 0.3627], ["Ga", 0.6667, 0.3333, 0.3627], ["Ga", 0.8333, 0.6667, 0.3627], ["Ga", 0.8333, 0.1667, 0.3627], ["N", 0.1667, 0.6667, 0.3496], ["N", 0.3333, 1.0, 0.3496], ["N", 0.1667, 0.1667, 0.3496], ["N", 0.3333, 0.5, 0.3496], ["N", 0.5, 0.8333, 0.3496], ["N", 0.5, 0.3333, 0.3496], ["N", 0.6667, 0.6667, 0.3496], ["N", 0.8333, 1.0, 0.3496], ["N", 0.6667, 0.1667, 0.3496], ["N", 0.8333, 0.5, 0.3496], ["N", 0.0, 0.8333, 0.3496], ["N", 1.0, 0.3333, 0.3496], ["H", 0.3333, 1.0, 0.3286], ["H", 0.1667, 0.1667, 0.3286], ["H", 0.3333, 0.5, 0.3286], ["H", 0.5, 0.8333, 0.3286], ["H", 0.6667, 0.6667, 0.3286], ["H", 0.6667, 0.1667, 0.3286], ["H", 0.8333, 0.5, 0.3286], ["H", 0.0, 0.8333, 0.3286], ["H", 1.0, 0.3333, 0.3286], ["Ga", 0.9994, 0.5097, 0.9996], ["Ga", 0.1704, 0.8339, 0.0006], ["Ga", 0.0013, 0.9983, 0.0012], ["Ga", 0.1684, 0.336, 0.0011], ["Ga", 0.3372, 0.673, 0.9989], ["Ga", 0.3354, 0.1679, 0.0], ["Ga", 0.5018, 0.5011, 0.9998], ["Ga", 0.6642, 0.8316, 0.9985], ["Ga", 0.503, 0.0032, 0.003], ["Ga", 0.6771, 0.335, 0.9983], ["Ga", 0.831, 0.6707, 0.0002], ["Ga", 0.837, 0.166, 0.9989], ["N", 0.1691, 0.6674, 0.0132], ["N", 0.3337, 0.003, 0.0137], ["N", 0.1685, 0.1693, 0.0137], ["N", 0.3335, 0.5029, 0.0124], ["N", 0.5003, 0.8341, 0.0144], ["N", 0.5064, 0.3333, 0.0118], ["N", 0.6621, 0.6667, 0.0138], ["N", 0.834, 0.999, 0.0126], ["N", 0.6747, 0.1702, 0.0135], ["N", 0.8323, 0.5047, 0.0133], ["N", 0.0027, 0.8336, 0.0134], ["N", 0.0007, 0.3388, 0.0112], ["Ga", 0.1675, 0.6667, 0.0531], ["Ga", 0.333, 0.0004, 0.0536], ["Ga", 0.1672, 0.1669, 0.0535], ["Ga", 0.3339, 0.5013, 0.0529], ["Ga", 0.5002, 0.8326, 0.0535], ["Ga", 0.5016, 0.3335, 0.0525], ["Ga", 0.6658, 0.667, 0.0532], ["Ga", 0.8325, 0.9993, 0.0528], ["Ga", 0.6684, 0.1678, 0.0534], ["Ga", 0.8327, 0.5005, 0.0531], ["Ga", 0.0003, 0.833, 0.0533], ["Ga", 0.9997, 0.3341, 0.0527], ["N", 0.0, 0.5, 0.0665], ["N", 0.1667, 0.8333, 0.0665], ["N", 0.0, 0.0, 0.0665], ["N", 0.1667, 0.3333, 0.0665], ["N", 0.3333, 0.6667, 0.0665], ["N", 0.3333, 0.1667, 0.0665], ["N", 0.5, 0.5, 0.0665], ["N", 0.6667, 0.8333, 0.0665], ["N", 0.5, 0.0, 0.0665], ["N", 0.6667, 0.3333, 0.0665], ["N", 0.8333, 0.6667, 0.0665], ["N", 0.8333, 0.1667, 0.0665], ["Ga", 0.0, 0.5, 0.1066], ["Ga", 0.1667, 0.8333, 0.1066], ["Ga", 0.0, 0.0, 0.1066], ["Ga", 0.1667, 0.3333, 0.1066], ["Ga", 0.3333, 0.6667, 0.1066], ["Ga", 0.3333, 0.1667, 0.1066], ["Ga", 0.5, 0.5, 0.1066], ["Ga", 0.6667, 0.8333, 0.1066], ["Ga", 0.5, 0.0, 0.1066], ["Ga", 0.6667, 0.3333, 0.1066], ["Ga", 0.8333, 0.6667, 0.1066], ["Ga", 0.8333, 0.1667, 0.1066], ["N", 0.1667, 0.6667, 0.1198], ["N", 0.3333, 1.0, 0.1198], ["N", 0.1667, 0.1667, 0.1198], ["N", 0.3333, 0.5, 0.1198], ["N", 0.5, 0.8333, 0.1198], ["N", 0.5, 0.3333, 0.1198], ["N", 0.6667, 0.6667, 0.1198], ["N", 0.8333, 1.0, 0.1198], ["N", 0.6667, 0.1667, 0.1198], ["N", 0.8333, 0.5, 0.1198], ["N", 0.0, 0.8333, 0.1198], ["N", 1.0, 0.3333, 0.1198], ["Ga", 0.1667, 0.6667, 0.16], ["Ga", 0.3333, 1.0, 0.16], ["Ga", 0.1667, 0.1667, 0.16], ["Ga", 0.3333, 0.5, 0.16], ["Ga", 0.5, 0.8333, 0.16], ["Ga", 0.5, 0.3333, 0.16], ["Ga", 0.6667, 0.6667, 0.16], ["Ga", 0.8333, 1.0, 0.16], ["Ga", 0.6667, 0.1667, 0.16], ["Ga", 0.8333, 0.5, 0.16], ["Ga", 0.0, 0.8333, 0.16], ["Ga", 1.0, 0.3333, 0.16], ["N", 0.0, 0.5, 0.1731], ["N", 0.1667, 0.8333, 0.1731], ["N", 0.0, 0.0, 0.1731], ["N", 0.1667, 0.3333, 0.1731], ["N", 0.3333, 0.6667, 0.1731], ["N", 0.3333, 0.1667, 0.1731], ["N", 0.5, 0.5, 0.1731], ["N", 0.6667, 0.8333, 0.1731], ["N", 0.5, 0.0, 0.1731], ["N", 0.6667, 0.3333, 0.1731], ["N", 0.8333, 0.6667, 0.1731], ["N", 0.8333, 0.1667, 0.1731], ["Ga", 0.0, 0.5, 0.2133], ["Ga", 0.1667, 0.8333, 0.2133], ["Ga", 0.0, 0.0, 0.2133], ["Ga", 0.1667, 0.3333, 0.2133], ["Ga", 0.3333, 0.6667, 0.2133], ["Ga", 0.3333, 0.1667, 0.2133], ["Ga", 0.5, 0.5, 0.2133], ["Ga", 0.6667, 0.8333, 0.2133], ["Ga", 0.5, 0.0, 0.2133], ["Ga", 0.6667, 0.3333, 0.2133], ["Ga", 0.8333, 0.6667, 0.2133], ["Ga", 0.8333, 0.1667, 0.2133], ["N", 0.1667, 0.6667, 0.2264], ["N", 0.3333, 1.0, 0.2264], ["N", 0.1667, 0.1667, 0.2264], ["N", 0.3333, 0.5, 0.2264], ["N", 0.5, 0.8333, 0.2264], ["N", 0.5, 0.3333, 0.2264], ["N", 0.6667, 0.6667, 0.2264], ["N", 0.8333, 1.0, 0.2264], ["N", 0.6667, 0.1667, 0.2264], ["N", 0.8333, 0.5, 0.2264], ["N", 0.0, 0.8333, 0.2264], ["N", 1.0, 0.3333, 0.2264], ["H", 0.3333, 1.0, 0.2474], ["H", 0.1667, 0.1667, 0.2474], ["H", 0.3333, 0.5, 0.2474], ["H", 0.5, 0.8333, 0.2474], ["H", 0.6667, 0.6667, 0.2474], ["H", 0.6667, 0.1667, 0.2474], ["H", 0.8333, 0.5, 0.2474], ["H", 0.0, 0.8333, 0.2474], ["H", 1.0, 0.3333, 0.2474], ["Ge", 0.2118, 0.202, 0.7225], ["Ge", 0.3321, 0.1457, 0.6709], ["Ge", 0.0731, 0.7726, 0.8202], ["O", 0.4449, 0.6043, 0.75], ["O", 0.3584, 0.3057, 0.743], ["O", 0.6086, 0.2934, 0.6973], ["O", 0.1944, 0.6053, 0.774], ["O", 0.1159, 0.6135, 0.7232], ["O", 0.055, 0.3124, 0.7547], ["O", 0.8363, 0.1812, 0.8665], ["O", 0.3384, 0.1853, 0.8182], ["O", 0.8467, 0.6765, 0.6147], ["O", 0.7361, 0.7649, 0.911], ["Ge", 0.109, 0.7101, 0.9367], ["Ge", 0.1282, 0.4282, 0.7817], ["Ge", 0.2148, 0.176, 0.8959], ["Ge", 0.7273, 0.7684, 0.8754], ["O", 0.8378, 0.4304, 0.8647], ["O", 0.136, 0.8349, 0.6127], ["O", 0.8445, 0.8834, 0.78], ["Mg", 0.1562, 0.981, 0.9415], ["O", 0.4481, 0.4818, 0.8373], ["Ge", 0.0811, 0.6191, 0.6883], ["O", 0.5914, 0.7335, 0.8013], ["Ge", 0.4954, 0.8554, 0.9493], ["O", 0.8013, 0.7182, 0.9663], ["O", 0.9813, 0.6932, 0.7554], ["O", 0.3308, 0.6864, 0.6131], ["Ge", 0.4084, 0.4536, 0.765], ["O", 0.4406, 0.1063, 0.7593], ["O", 0.5345, 0.4707, 0.6137], ["O", 0.4743, 0.4794, 0.9623], ["O", 0.5671, 0.7441, 0.8624], ["O", 0.0515, 0.1358, 0.9132], ["Ge", 0.72, 0.4596, 0.6844], ["Ge", 0.4138, 0.8912, 0.6798], ["Mg", 0.2891, 0.0439, 0.7854], ["O", 0.3142, 0.1306, 0.6122], ["O", 0.3199, 0.1732, 0.9614], ["O", 0.5002, 0.9787, 0.6114], ["O", 0.1315, 0.0823, 0.7886], ["Ge", 0.4808, 0.7408, 0.6325], ["O", 0.1694, 0.3137, 0.9607], ["O", 0.015, 0.5467, 0.9163], ["O", 0.9899, 0.1798, 0.6616], ["O", 0.7065, 0.1645, 0.6577], ["Ge", 0.1537, 0.7168, 0.7546], ["O", 0.8548, 0.9318, 0.8635], ["O", 0.6339, 0.7976, 0.6138], ["O", 0.5115, 0.9828, 0.7087], ["O", 0.8687, 0.1632, 0.9592], ["Ge", 0.4968, 0.6567, 0.8317], ["Mg", 0.8422, 0.3233, 0.6344], ["O", 0.8489, 0.0992, 0.7686], ["O", 0.7482, 0.6321, 0.8632], ["O", 0.527, 0.8734, 0.6581], ["O", 0.6781, 0.1613, 0.7402], ["O", 0.2022, 0.5168, 0.8678], ["O", 0.014, 0.0207, 0.6136], ["O", 0.5432, 0.9495, 0.9185], ["O", 0.8801, 0.5397, 0.704], ["O", 0.8017, 0.4566, 0.6531], ["Ge", 0.5057, 0.4847, 0.648], ["O", 0.0207, 0.017, 0.9631], ["O", 0.8993, 0.6322, 0.8177], ["O", 0.6415, 0.5531, 0.673], ["O", 0.0549, 0.0673, 0.7359], ["O", 0.3353, 0.8334, 0.7486], ["O", 0.9768, 0.5018, 0.6145], ["Ge", 0.7373, 0.2561, 0.8786], ["Ge", 0.1483, 0.1048, 0.8291], ["Mg", 0.4065, 0.7177, 0.7745], ["O", 0.424, 0.0522, 0.661], ["O", 0.1779, 0.8324, 0.7902], ["Ge", 0.014, 0.1559, 0.9471], ["O", 0.003, 0.1326, 0.8247], ["Mg", 0.6851, 0.1643, 0.6975], ["O", 0.6817, 0.4825, 0.7397], ["O", 0.7164, 0.0043, 0.8202], ["O", 0.0308, 0.701, 0.6625], ["O", 0.1854, 0.8462, 0.9629], ["Ge", 0.8532, 0.5319, 0.7416], ["O", 0.5685, 0.9117, 0.7695], ["O", 0.4364, 0.5928, 0.6533], ["O", 0.2622, 0.7405, 0.6802], ["O", 0.9871, 0.5637, 0.9634], ["O", 0.6383, 0.8453, 0.962], ["O", 0.0017, 0.7877, 0.9253], ["O", 0.05, 0.455, 0.6735], ["Ge", 0.9831, 0.0475, 0.7693], ["O", 0.7923, 0.2869, 0.9142], ["O", 0.5211, 0.4186, 0.7846], ["Ge", 0.0366, 0.3041, 0.6879], ["Mg", 0.5392, 0.2866, 0.7377], ["O", 0.138, 0.6941, 0.844], ["Ge", 0.5041, 0.9989, 0.747], ["Ge", 0.7061, 0.9136, 0.7898], ["O", 0.8877, 0.2326, 0.7099], ["Ge", 0.8508, 0.4423, 0.9357], ["O", 0.7539, 0.5205, 0.9249], ["Ge", 0.1591, 0.9919, 0.6246], ["Ge", 0.9297, 0.6102, 0.6341], ["O", 0.8851, 0.4068, 0.7583], ["Ge", 0.8504, 0.0661, 0.8448], ["O", 0.3328, 0.3358, 0.9125], ["Ge", 0.573, 0.1141, 0.6341], ["O", 0.1045, 0.9287, 0.8361], ["O", 0.0575, 0.4271, 0.8141], ["O", 0.8697, 0.1811, 0.6125], ["O", 0.1625, 0.0268, 0.6594], ["O", 0.5188, 0.0142, 0.966], ["Ge", 0.7825, 0.5215, 0.8435], ["O", 0.2004, 0.1953, 0.8614], ["O", 0.1654, 0.3186, 0.6135], ["Mg", 0.4047, 0.9898, 0.9], ["O", 0.7356, 0.321, 0.9627], ["O", 0.2993, 0.1239, 0.7061], ["O", 0.5601, 0.1539, 0.8798], ["Mg", 0.1409, 0.6299, 0.8856], ["Ge", 0.8185, 0.698, 0.9318], ["Ge", 0.016, 0.179, 0.6264], ["O", 0.1866, 0.3176, 0.7022], ["O", 0.3492, 0.664, 0.8192], ["O", 0.2586, 0.0529, 0.9065], ["Ge", 0.8666, 0.2449, 0.7473], ["O", 0.393, 0.3133, 0.6605], ["O", 0.6526, 0.2701, 0.6141], ["Ge", 0.4762, 0.3632, 0.8185], ["O", 0.6315, 0.3773, 0.8304], ["O", 0.2706, 0.4048, 0.7893], ["Mg", 0.6814, 0.1347, 0.9409], ["Ge", 0.3411, 0.3324, 0.948], ["O", 0.3423, 0.7056, 0.9611], ["O", 0.243, 0.7865, 0.9112], ["Ge", 0.1826, 0.5592, 0.8356]]}, "structure_after_r2scan": {"lattice_angstrom": [[9.567, 5.524, 0.0], [-9.567, 5.524, 0.0], [0.0, 0.0, 48.711]], "sites_fractional": [["Ga", 0.9969, 0.4991, 0.5766], ["Ga", 0.1649, 0.8312, 0.5754], ["Ga", 0.9961, 0.9972, 0.5733], ["Ga", 0.1693, 0.3343, 0.5757], ["Ga", 0.3321, 0.667, 0.5765], ["Ga", 0.3313, 0.1628, 0.5751], ["Ga", 0.5029, 0.4967, 0.5782], ["Ga", 0.6585, 0.8257, 0.5771], ["Ga", 0.4982, 0.995, 0.5741], ["Ga", 0.6594, 0.323, 0.5771], ["Ga", 0.8307, 0.6633, 0.5773], ["Ga", 0.8344, 0.1656, 0.5741], ["N", 0.1631, 0.664, 0.5633], ["N", 0.3315, 0.9961, 0.562], ["N", 0.1646, 0.1648, 0.5621], ["N", 0.3369, 0.5, 0.5641], ["N", 0.4977, 0.8295, 0.5618], ["N", 0.4979, 0.3287, 0.5632], ["N", 0.6662, 0.6634, 0.5635], ["N", 0.8278, 0.9942, 0.5632], ["N", 0.667, 0.1628, 0.5621], ["N", 0.8266, 0.4936, 0.5639], ["N", 0.9965, 0.8306, 0.5625], ["N", 0.002, 0.3357, 0.5627], ["Ga", 0.1664, 0.6662, 0.523], ["Ga", 0.333, 0.9994, 0.5224], ["Ga", 0.167, 0.167, 0.5223], ["Ga", 0.3347, 0.5004, 0.5235], ["Ga", 0.4999, 0.8327, 0.5225], ["Ga", 0.5002, 0.3333, 0.5231], ["Ga", 0.6667, 0.6661, 0.5235], ["Ga", 0.8316, 0.9985, 0.5227], ["Ga", 0.6666, 0.1666, 0.5224], ["Ga", 0.832, 0.4991, 0.5235], ["Ga", 0.9992, 0.8323, 0.5226], ["Ga", 0.0009, 0.3346, 0.5227], ["N", 0.0, 0.5, 0.5095], ["N", 0.1667, 0.8333, 0.5095], ["N", 0.0, 0.0, 0.5095], ["N", 0.1667, 0.3333, 0.5095], ["N", 0.3333, 0.6667, 0.5095], ["N", 0.3333, 0.1667, 0.5095], ["N", 0.5, 0.5, 0.5095], ["N", 0.6667, 0.8333, 0.5095], ["N", 0.5, 0.0, 0.5095], ["N", 0.6667, 0.3333, 0.5095], ["N", 0.8333, 0.6667, 0.5095], ["N", 0.8333, 0.1667, 0.5095], ["Ga", 0.0, 0.5, 0.4694], ["Ga", 0.1667, 0.8333, 0.4694], ["Ga", 0.0, 0.0, 0.4694], ["Ga", 0.1667, 0.3333, 0.4694], ["Ga", 0.3333, 0.6667, 0.4694], ["Ga", 0.3333, 0.1667, 0.4694], ["Ga", 0.5, 0.5, 0.4694], ["Ga", 0.6667, 0.8333, 0.4694], ["Ga", 0.5, 0.0, 0.4694], ["Ga", 0.6667, 0.3333, 0.4694], ["Ga", 0.8333, 0.6667, 0.4694], ["Ga", 0.8333, 0.1667, 0.4694], ["N", 0.1667, 0.6667, 0.4562], ["N", 0.3333, 1.0, 0.4562], ["N", 0.1667, 0.1667, 0.4562], ["N", 0.3333, 0.5, 0.4562], ["N", 0.5, 0.8333, 0.4562], ["N", 0.5, 0.3333, 0.4562], ["N", 0.6667, 0.6667, 0.4562], ["N", 0.8333, 1.0, 0.4562], ["N", 0.6667, 0.1667, 0.4562], ["N", 0.8333, 0.5, 0.4562], ["N", 0.0, 0.8333, 0.4562], ["N", 1.0, 0.3333, 0.4562], ["Ga", 0.1667, 0.6667, 0.416], ["Ga", 0.3333, 1.0, 0.416], ["Ga", 0.1667, 0.1667, 0.416], ["Ga", 0.3333, 0.5, 0.416], ["Ga", 0.5, 0.8333, 0.416], ["Ga", 0.5, 0.3333, 0.416], ["Ga", 0.6667, 0.6667, 0.416], ["Ga", 0.8333, 1.0, 0.416], ["Ga", 0.6667, 0.1667, 0.416], ["Ga", 0.8333, 0.5, 0.416], ["Ga", 0.0, 0.8333, 0.416], ["Ga", 1.0, 0.3333, 0.416], ["N", 0.0, 0.5, 0.4029], ["N", 0.1667, 0.8333, 0.4029], ["N", 0.0, 0.0, 0.4029], ["N", 0.1667, 0.3333, 0.4029], ["N", 0.3333, 0.6667, 0.4029], ["N", 0.3333, 0.1667, 0.4029], ["N", 0.5, 0.5, 0.4029], ["N", 0.6667, 0.8333, 0.4029], ["N", 0.5, 0.0, 0.4029], ["N", 0.6667, 0.3333, 0.4029], ["N", 0.8333, 0.6667, 0.4029], ["N", 0.8333, 0.1667, 0.4029], ["Ga", 0.0, 0.5, 0.3627], ["Ga", 0.1667, 0.8333, 0.3627], ["Ga", 0.0, 0.0, 0.3627], ["Ga", 0.1667, 0.3333, 0.3627], ["Ga", 0.3333, 0.6667, 0.3627], ["Ga", 0.3333, 0.1667, 0.3627], ["Ga", 0.5, 0.5, 0.3627], ["Ga", 0.6667, 0.8333, 0.3627], ["Ga", 0.5, 0.0, 0.3627], ["Ga", 0.6667, 0.3333, 0.3627], ["Ga", 0.8333, 0.6667, 0.3627], ["Ga", 0.8333, 0.1667, 0.3627], ["N", 0.1667, 0.6667, 0.3496], ["N", 0.3333, 1.0, 0.3496], ["N", 0.1667, 0.1667, 0.3496], ["N", 0.3333, 0.5, 0.3496], ["N", 0.5, 0.8333, 0.3496], ["N", 0.5, 0.3333, 0.3496], ["N", 0.6667, 0.6667, 0.3496], ["N", 0.8333, 1.0, 0.3496], ["N", 0.6667, 0.1667, 0.3496], ["N", 0.8333, 0.5, 0.3496], ["N", 0.0, 0.8333, 0.3496], ["N", 1.0, 0.3333, 0.3496], ["H", 0.3333, 1.0, 0.3286], ["H", 0.1667, 0.1667, 0.3286], ["H", 0.3333, 0.5, 0.3286], ["H", 0.5, 0.8333, 0.3286], ["H", 0.6667, 0.6667, 0.3286], ["H", 0.6667, 0.1667, 0.3286], ["H", 0.8333, 0.5, 0.3286], ["H", 0.0, 0.8333, 0.3286], ["H", 1.0, 0.3333, 0.3286], ["Ga", 0.0002, 0.5109, 0.9997], ["Ga", 0.1707, 0.835, 0.0006], ["Ga", 0.0018, 0.9996, 0.0014], ["Ga", 0.1691, 0.3374, 0.0012], ["Ga", 0.3379, 0.6745, 0.9988], ["Ga", 0.3357, 0.1695, 0.0], ["Ga", 0.5029, 0.5027, 0.9998], ["Ga", 0.6652, 0.8334, 0.9986], ["Ga", 0.5034, 0.0046, 0.0029], ["Ga", 0.678, 0.3361, 0.9984], ["Ga", 0.8314, 0.6721, 0.0004], ["Ga", 0.8378, 0.1676, 0.9992], ["N", 0.17, 0.669, 0.0132], ["N", 0.3344, 0.0045, 0.0136], ["N", 0.1692, 0.1709, 0.0137], ["N", 0.3344, 0.5043, 0.0124], ["N", 0.501, 0.8357, 0.0143], ["N", 0.5072, 0.3346, 0.0117], ["N", 0.6629, 0.6683, 0.0139], ["N", 0.8349, 0.0007, 0.0127], ["N", 0.6753, 0.1712, 0.0136], ["N", 0.8332, 0.506, 0.0133], ["N", 0.0034, 0.835, 0.0135], ["N", 0.0016, 0.3401, 0.0114], ["Ga", 0.1677, 0.667, 0.0531], ["Ga", 0.3331, 0.0006, 0.0535], ["Ga", 0.1672, 0.167, 0.0536], ["Ga", 0.3339, 0.5015, 0.0529], ["Ga", 0.5002, 0.8328, 0.0535], ["Ga", 0.5017, 0.3336, 0.0525], ["Ga", 0.6658, 0.6672, 0.0533], ["Ga", 0.8325, 0.9995, 0.0529], ["Ga", 0.6683, 0.1679, 0.0534], ["Ga", 0.8326, 0.5007, 0.0532], ["Ga", 0.0003, 0.8332, 0.0534], ["Ga", 0.9998, 0.3343, 0.0528], ["N", 0.0, 0.5, 0.0665], ["N", 0.1667, 0.8333, 0.0665], ["N", 0.0, 0.0, 0.0665], ["N", 0.1667, 0.3333, 0.0665], ["N", 0.3333, 0.6667, 0.0665], ["N", 0.3333, 0.1667, 0.0665], ["N", 0.5, 0.5, 0.0665], ["N", 0.6667, 0.8333, 0.0665], ["N", 0.5, 0.0, 0.0665], ["N", 0.6667, 0.3333, 0.0665], ["N", 0.8333, 0.6667, 0.0665], ["N", 0.8333, 0.1667, 0.0665], ["Ga", 0.0, 0.5, 0.1066], ["Ga", 0.1667, 0.8333, 0.1066], ["Ga", 0.0, 0.0, 0.1066], ["Ga", 0.1667, 0.3333, 0.1066], ["Ga", 0.3333, 0.6667, 0.1066], ["Ga", 0.3333, 0.1667, 0.1066], ["Ga", 0.5, 0.5, 0.1066], ["Ga", 0.6667, 0.8333, 0.1066], ["Ga", 0.5, 0.0, 0.1066], ["Ga", 0.6667, 0.3333, 0.1066], ["Ga", 0.8333, 0.6667, 0.1066], ["Ga", 0.8333, 0.1667, 0.1066], ["N", 0.1667, 0.6667, 0.1198], ["N", 0.3333, 1.0, 0.1198], ["N", 0.1667, 0.1667, 0.1198], ["N", 0.3333, 0.5, 0.1198], ["N", 0.5, 0.8333, 0.1198], ["N", 0.5, 0.3333, 0.1198], ["N", 0.6667, 0.6667, 0.1198], ["N", 0.8333, 1.0, 0.1198], ["N", 0.6667, 0.1667, 0.1198], ["N", 0.8333, 0.5, 0.1198], ["N", 0.0, 0.8333, 0.1198], ["N", 1.0, 0.3333, 0.1198], ["Ga", 0.1667, 0.6667, 0.16], ["Ga", 0.3333, 1.0, 0.16], ["Ga", 0.1667, 0.1667, 0.16], ["Ga", 0.3333, 0.5, 0.16], ["Ga", 0.5, 0.8333, 0.16], ["Ga", 0.5, 0.3333, 0.16], ["Ga", 0.6667, 0.6667, 0.16], ["Ga", 0.8333, 1.0, 0.16], ["Ga", 0.6667, 0.1667, 0.16], ["Ga", 0.8333, 0.5, 0.16], ["Ga", 0.0, 0.8333, 0.16], ["Ga", 1.0, 0.3333, 0.16], ["N", 0.0, 0.5, 0.1731], ["N", 0.1667, 0.8333, 0.1731], ["N", 0.0, 0.0, 0.1731], ["N", 0.1667, 0.3333, 0.1731], ["N", 0.3333, 0.6667, 0.1731], ["N", 0.3333, 0.1667, 0.1731], ["N", 0.5, 0.5, 0.1731], ["N", 0.6667, 0.8333, 0.1731], ["N", 0.5, 0.0, 0.1731], ["N", 0.6667, 0.3333, 0.1731], ["N", 0.8333, 0.6667, 0.1731], ["N", 0.8333, 0.1667, 0.1731], ["Ga", 0.0, 0.5, 0.2133], ["Ga", 0.1667, 0.8333, 0.2133], ["Ga", 0.0, 0.0, 0.2133], ["Ga", 0.1667, 0.3333, 0.2133], ["Ga", 0.3333, 0.6667, 0.2133], ["Ga", 0.3333, 0.1667, 0.2133], ["Ga", 0.5, 0.5, 0.2133], ["Ga", 0.6667, 0.8333, 0.2133], ["Ga", 0.5, 0.0, 0.2133], ["Ga", 0.6667, 0.3333, 0.2133], ["Ga", 0.8333, 0.6667, 0.2133], ["Ga", 0.8333, 0.1667, 0.2133], ["N", 0.1667, 0.6667, 0.2264], ["N", 0.3333, 1.0, 0.2264], ["N", 0.1667, 0.1667, 0.2264], ["N", 0.3333, 0.5, 0.2264], ["N", 0.5, 0.8333, 0.2264], ["N", 0.5, 0.3333, 0.2264], ["N", 0.6667, 0.6667, 0.2264], ["N", 0.8333, 1.0, 0.2264], ["N", 0.6667, 0.1667, 0.2264], ["N", 0.8333, 0.5, 0.2264], ["N", 0.0, 0.8333, 0.2264], ["N", 1.0, 0.3333, 0.2264], ["H", 0.3333, 1.0, 0.2474], ["H", 0.1667, 0.1667, 0.2474], ["H", 0.3333, 0.5, 0.2474], ["H", 0.5, 0.8333, 0.2474], ["H", 0.6667, 0.6667, 0.2474], ["H", 0.6667, 0.1667, 0.2474], ["H", 0.8333, 0.5, 0.2474], ["H", 0.0, 0.8333, 0.2474], ["H", 1.0, 0.3333, 0.2474], ["Ge", 0.2121, 0.2018, 0.7231], ["Ge", 0.3301, 0.1461, 0.6714], ["Ge", 0.0757, 0.7753, 0.8208], ["O", 0.4461, 0.6059, 0.7505], ["O", 0.3596, 0.3076, 0.7432], ["O", 0.6146, 0.2958, 0.6987], ["O", 0.196, 0.6099, 0.7753], ["O", 0.1201, 0.6243, 0.7244], ["O", 0.0614, 0.3228, 0.7537], ["O", 0.8396, 0.1829, 0.867], ["O", 0.3425, 0.1864, 0.8196], ["O", 0.8455, 0.6716, 0.615], ["O", 0.7355, 0.7647, 0.9117], ["Ge", 0.1111, 0.7128, 0.9367], ["Ge", 0.1301, 0.4316, 0.7818], ["Ge", 0.217, 0.1795, 0.8961], ["Ge", 0.7291, 0.7687, 0.876], ["O", 0.8419, 0.4324, 0.865], ["O", 0.1365, 0.8367, 0.6131], ["O", 0.8476, 0.8864, 0.7809], ["Mg", 0.156, 0.9827, 0.9414], ["O", 0.4506, 0.482, 0.8382], ["Ge", 0.0812, 0.6252, 0.6895], ["O", 0.5932, 0.7326, 0.8021], ["Ge", 0.4976, 0.8573, 0.9491], ["O", 0.8026, 0.7181, 0.9664], ["O", 0.9812, 0.6945, 0.7571], ["O", 0.33, 0.6835, 0.6135], ["Ge", 0.4101, 0.4552, 0.7654], ["O", 0.4474, 0.1108, 0.7601], ["O", 0.5343, 0.4708, 0.614], ["O", 0.4757, 0.4826, 0.9623], ["O", 0.5691, 0.7441, 0.863], ["O", 0.0542, 0.1374, 0.9136], ["Ge", 0.7232, 0.461, 0.6851], ["Ge", 0.4152, 0.894, 0.6803], ["Mg", 0.2965, 0.0497, 0.7863], ["O", 0.3141, 0.1322, 0.6125], ["O", 0.3197, 0.1757, 0.9614], ["O", 0.4944, 0.9783, 0.6116], ["O", 0.1365, 0.0865, 0.7896], ["Ge", 0.48, 0.7402, 0.633], ["O", 0.1703, 0.316, 0.9609], ["O", 0.0168, 0.5508, 0.9159], ["O", 0.9817, 0.1895, 0.6611], ["O", 0.701, 0.1609, 0.6578], ["Ge", 0.1559, 0.7228, 0.756], ["O", 0.8567, 0.933, 0.8646], ["O", 0.6328, 0.7989, 0.6141], ["O", 0.512, 0.9849, 0.7092], ["O", 0.8707, 0.1658, 0.9595], ["Ge", 0.498, 0.6564, 0.8323], ["Mg", 0.8397, 0.3179, 0.6347], ["O", 0.8585, 0.1085, 0.7702], ["O", 0.7537, 0.6342, 0.8643], ["O", 0.5256, 0.8727, 0.6585], ["O", 0.6834, 0.1586, 0.7404], ["O", 0.2015, 0.5148, 0.8681], ["O", 0.0132, 0.0216, 0.614], ["O", 0.5462, 0.9518, 0.9184], ["O", 0.8822, 0.5449, 0.7052], ["O", 0.804, 0.4534, 0.6542], ["Ge", 0.5085, 0.4862, 0.6484], ["O", 0.0213, 0.0187, 0.9633], ["O", 0.9017, 0.6357, 0.8184], ["O", 0.6449, 0.5538, 0.6733], ["O", 0.0571, 0.0682, 0.7373], ["O", 0.3395, 0.8383, 0.7503], ["O", 0.9755, 0.4983, 0.6149], ["Ge", 0.7415, 0.2586, 0.879], ["Ge", 0.15, 0.1061, 0.8296], ["Mg", 0.4085, 0.7202, 0.775], ["O", 0.4206, 0.0521, 0.6614], ["O", 0.1797, 0.8371, 0.7907], ["Ge", 0.0154, 0.158, 0.9473], ["O", 0.002, 0.1295, 0.825], ["Mg", 0.6883, 0.1638, 0.6977], ["O", 0.6825, 0.4862, 0.741], ["O", 0.7162, 0.0029, 0.8212], ["O", 0.0272, 0.7012, 0.663], ["O", 0.1849, 0.848, 0.963], ["Ge", 0.8539, 0.5346, 0.7428], ["O", 0.5732, 0.9122, 0.7701], ["O", 0.4395, 0.5942, 0.6541], ["O", 0.2603, 0.7485, 0.6807], ["O", 0.9899, 0.5631, 0.9633], ["O", 0.6409, 0.8486, 0.9622], ["O", 0.0025, 0.7896, 0.9253], ["O", 0.058, 0.4639, 0.6753], ["Ge", 0.9866, 0.051, 0.7708], ["O", 0.7966, 0.2888, 0.9145], ["O", 0.5197, 0.4169, 0.7852], ["Ge", 0.0403, 0.3096, 0.6884], ["Mg", 0.5414, 0.2901, 0.7385], ["O", 0.141, 0.6956, 0.8441], ["Ge", 0.509, 0.0016, 0.7476], ["Ge", 0.7077, 0.913, 0.7909], ["O", 0.8915, 0.2354, 0.7102], ["Ge", 0.8542, 0.4441, 0.9359], ["O", 0.7558, 0.5211, 0.925], ["Ge", 0.1589, 0.9936, 0.6248], ["Ge", 0.9289, 0.6065, 0.6346], ["O", 0.8836, 0.4068, 0.7589], ["Ge", 0.8515, 0.0658, 0.8456], ["O", 0.335, 0.3397, 0.9126], ["Ge", 0.5687, 0.1144, 0.6341], ["O", 0.108, 0.9308, 0.8371], ["O", 0.0582, 0.4266, 0.8143], ["O", 0.8679, 0.1788, 0.6121], ["O", 0.1603, 0.0311, 0.6594], ["O", 0.52, 0.0157, 0.9659], ["Ge", 0.786, 0.5236, 0.8441], ["O", 0.1992, 0.1972, 0.8618], ["O", 0.1654, 0.3191, 0.6136], ["Mg", 0.4074, 0.9938, 0.9002], ["O", 0.7372, 0.3228, 0.9628], ["O", 0.2968, 0.1214, 0.7066], ["O", 0.5643, 0.1568, 0.88], ["Mg", 0.1477, 0.6335, 0.886], ["Ge", 0.8197, 0.6983, 0.932], ["Ge", 0.0154, 0.1807, 0.6265], ["O", 0.188, 0.3131, 0.7014], ["O", 0.3508, 0.6642, 0.8202], ["O", 0.2615, 0.0568, 0.9067], ["Ge", 0.8708, 0.2475, 0.7476], ["O", 0.3966, 0.3153, 0.6616], ["O", 0.6522, 0.2703, 0.6142], ["Ge", 0.4792, 0.3643, 0.8193], ["O", 0.6362, 0.3802, 0.8305], ["O", 0.2718, 0.4073, 0.7896], ["Mg", 0.6836, 0.1372, 0.9411], ["Ge", 0.3423, 0.3355, 0.9481], ["O", 0.3441, 0.7082, 0.9611], ["O", 0.2466, 0.7912, 0.9114], ["Ge", 0.1826, 0.5583, 0.8359]]}, "definitions": "The barrier for holes is the channel's valence edge less the insulator's, and that for electrons is the insulator's conduction edge less the channel's. By our own rule, the glass's valence edge passes over one filled level for every 20 anions, which in oxides usually puts it 0.2 to 0.7 eV under the highest, and with nitrogen can put it further. Its conduction edge passes over up to as many empty levels that are spread over fewer than ten atoms.", "run_times": ["r²SCAN and HSE06 on the channel's crystal (4 atoms): 11 s on 16 vCPUs (Intel Xeon).", "melt, quench and vibrations of the glass with PET-MAD, 6 runs (112 atoms): 919 to 2,977 s each on 4 vCPUs (AMD EPYC, Intel Xeon).", "r²SCAN relaxation of the glass in the DFT code, 6 runs (112 atoms): 230 to 579 s each on 16 vCPUs (AMD EPYC, Intel Xeon).", "levels of the glass in the DFT code, once with HSE06 and twice with dielectric-dependent PBE0, 6 runs (112 atoms): 541 to 1,096 s each on 16 vCPUs (Intel Xeon).", "melt and quench of the insulator on the channel with PET-MAD, 10 runs (303 atoms): 1,066 to 5,552 s each on 16 vCPUs (AMD EPYC, Intel Xeon).", "r²SCAN relaxation of the stack in the DFT code, 10 runs (393 atoms): 546 to 1,120 s each on 16 vCPUs (Intel Xeon)."]}